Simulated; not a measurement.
{"formula": "AlGeTe3", "space_group": "P-31m", "property": "surface energy and band edges", "of": {"face": "(1 0 -1 1)", "termination": "Te, with Al at 1.27 Å beneath it as cut"}, "method": {"name": "r²SCAN+rVV10 on a slab, with HSE06 for the band edges that are marked so", "program": "dft", "known_error": "In our tests on ten faces, ionisation energies were on average 0.4 eV off in HSE06 and 0.8 in r²SCAN, and up to 1.1 and 1.7 too low (MgO), and seven faces' affinities 0.3 and 0.4 eV off on average, and up to 0.9 and 1.2; the surface energy is untested."}, "notes": ["The band edges are the crystal's own, and leave out the face's states in the gap.", "Layers, chains or molecules can stay where the learned potential left them, with forces under the limit, so the outer atoms' moves are unsure.", "The cut isn't flat, but goes round some atoms.", "The cut breaks 6.2 Al–Te (2.84 Å) bonds per nm², for the two new faces together.", "The slab is bare and stoichiometric. A learned potential (PET-OMat) chose its cut and starting positions, from which r²SCAN+rVV10 relaxed it, with its middle held. A reconstruction may have been missed.", "The remaining notes are on the crystal's structure and ground state.", "The gap in r²SCAN+rVV10 is typically 20 to 30% too narrow, by our tests.", "With spin–orbit coupling a gap in r²SCAN+rVV10 is usually too narrow, so it needn't be nearer the real one than the gap without."], "values": {"surface_energy_J_per_m2": 0.34, "ionisation_energy_eV": 5.58, "electron_affinity_eV": 4.22, "ionisation_energy_hse06_eV": 5.76, "electron_affinity_hse06_eV": 4.11, "gap_at_face_eV": 1.17, "filled_surface_states_above_valence_top_eV": 0.18, "tensile_surface_stress_averaged_over_directions_N_per_m": 0.3, "outer_atoms_move_out_from_slab_middle_A": {"Te": -0.06}}, "structure": {"cell": {"a": 6.935, "c": 7.166}, "sites": [["Al", "2c", "1/3", "2/3", 0], ["Ge", "2e", 0, 0, 0.1662], ["Te", "6k", 0.3623, 0, 0.2469]], "relaxed_in": "r²SCAN+rVV10", "starting_structure": "a calculated one, made by putting other elements into a structure from the Materials Project or the Crystallography Open Database and relaxing it with the learned potential PET-OMat", "slab": {"atoms": 50, "thickness_A": 23.0, "surface_cell": {"a": 6.93, "b": 9.97, "gamma": 69.7}}}, "ground_state": {"method": "r²SCAN+rVV10", "program": "dft", "energy_above_hull_meV_per_atom": 0, "magnetic_order": "none"}, "notes_on_the_results": {"notes": ["The values leave out spin–orbit coupling, which takes the crystal's gap from 1.36 to 1.12 eV, and can move both band edges.", "Another cut of this face gives 0.47 J/m²."]}, "run_times": {"this_property": ["The learned potential PET-OMat, first guess at the structure, which DFT may not use (10 atoms): 10 s on 4 vCPUs (AMD EPYC).", "The learned potential PET-OMat, screening and relaxations of candidate slabs, 3 runs (at most 128 atoms): from 60 s (1 face) to 4.3 min (13 faces) on 16 vCPUs (AMD EPYC), summing to 7.4 min.", "r²SCAN+rVV10 relaxation in a fixed cell, 2 runs (cell with vacuum): 8 s (20 atoms, 9 k-points, 4 steps) and 23 s (50 atoms, 3 k-points, 5 steps) on 16 vCPUs (AMD EPYC).", "r²SCAN+rVV10 single point, 3 runs: from 7 s (10 atoms, 36 k-points) to 20 s (10 atoms, 66 k-points) on 4 vCPUs (AMD EPYC), summing to 38 s.", "r²SCAN+rVV10 single point (50 atoms, 6 k-points, cell with vacuum): 4 s on one H100 GPU.", "r²SCAN+rVV10 relaxation in a fixed cell (30 atoms, 9 k-points, cell with vacuum, 2 steps): 17 s on 4 vCPUs (AMD EPYC 9R45).", "r²SCAN+rVV10 relaxation in a fixed cell, 6 runs (cell with vacuum): from 32 s (30 atoms, 6 k-points, 7 steps) to 2.3 min (50 atoms, 24 k-points, 7 steps) on 16 vCPUs (AMD EPYC), summing to 6.9 min.", "r²SCAN+rVV10 single point, 3 runs: from 9 s (20 atoms, 4 k-points, cell with vacuum) to 31 s (30 atoms, 9 k-points, cell with vacuum) on 4 vCPUs, summing to 51 s.", "r²SCAN+rVV10 single point, 9 runs: from 11 s (30 atoms, 4 k-points, cell with vacuum) to 2.1 min (50 atoms, 48 k-points, cell with vacuum) on 16 vCPUs (AMD EPYC), summing to 6.4 min.", "r²SCAN+rVV10 single point with band energies, 3 runs (cell with vacuum): from 14 s (30 atoms, 9 k-points, bands at 7 k-points) to 2.5 min (80 atoms, 6 k-points, bands at 11 k-points) on 16 vCPUs (AMD EPYC), summing to 3.8 min.", "r²SCAN+rVV10 single point with band energies, 2 runs (10 atoms, bands at 1 k-point): 4 s (3×3×3 k-mesh) and 6 s (4×4×4 k-mesh) on 4 vCPUs.", "HSE06 single point with band energies (10 atoms, 4×4×4 k-mesh, bands at 4 k-points): 25 s on 16 vCPUs (AMD EPYC).", "HSE06 single point, 4 runs (cell with vacuum): from 13 s (20 atoms, 4 k-points) to 2.4 min (30 atoms, 9 k-points) on 16 vCPUs, summing to 5.4 min.", "Together these used 8.3 vCPU-hours and 4 s of an H100.", "These runs were for 4 cuts of its faces together."]}}